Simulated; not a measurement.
{"material": "P4/mmm BaNb₄O₆(001) on Fm-3m Rh(100)", "family": "joints between two conductors", "design": {"substrate": "Rh", "film": "BaNb4O6", "fit": 1}, "method": "One abrupt interface between two stoichiometric slabs in vacuum, at 0 K, with the film strained to the substrate. Indices are on the axes of each space group's standard setting. Each crystal was relaxed beforehand in r²SCAN+rVV10 in VASP. The learned potential PET-MAD ranked its faces and endings, and with D3 chose the arrangement, and but for magnetic metals and some other magnets set the film's thinning and inner displacements and each slab's far face, which DFT holds as they are. r²SCAN+rVV10 in our DFT code (PAW, 480 eV, dipole correction) relaxed up to 6 Å on each side of the interface, and the same atoms of each slab alone, for up to three pairs of endings. The values are those of the pair with the highest work of separation less the cost of its two cuts, which is the potential's less what the bare slabs gain in DFT.", "check_against_measurements": {"summary": "The works were compared with published values for 30 pairs. The 6 pairs of solid elements, whose values rest on estimated surface energies, were 0.27 J/m² off (root mean square), but the 24 of a metal on a carbide, nitride or boride, mostly measured as liquid drops and then raised by 28% (the median by which the solid metals' calculated surface energies exceed their liquids' measured surface tensions), were 1.3 J/m² too high on average, and their differences hardly beat predicting none (1.15 against 1.26 J/m²). The work functions of 41 faces, nearly all of elements, were 0.31 eV off, and 0.11 eV too low on average. Works between other compounds, and the distance, are unchecked. About a fifth of the library was added after this comparison: most of its magnets, ordered alloys and semimetals, every crystal of over 24 atoms, and those with Pr, Nd or a noble gas.", "properties": {"work of separation": {"bar": "missed, with an error in a change of 1.18 J/m², against a bar of 0.45 and 1.44 for predicting no change", "least_change_taken_as_resolved": "1.45 J/m²"}, "contact potential": {"bar": "missed, with an error in a change of 0.41 eV, against a bar of 0.30 and 0.82 for predicting no change", "least_change_taken_as_resolved": "0.45 eV"}}}, "warnings": ["Nothing tests how far the two crystals would react in time, or whether this interface could be grown. Other faces, endings or oxygen contents can give very different values."], "substrate": {"formula": "Rh", "space_group": "Fm-3m", "lattice_lengths_A": [3.795, 3.795, 3.795], "face": "(100)", "cells_in_the_ending": 1, "outer_planes_before_relaxing": "Rh, Rh at 1.9 Å", "bare_work_function_eV": 5.17}, "film": {"formula": "BaNb4O6", "space_group": "P4/mmm", "lattice_lengths_A": [4.181, 4.181, 8.195], "face": "(001)", "cells_in_the_ending": 1, "outer_planes_before_relaxing": "NbO₂, Nb₂O at 2.1 Å", "on_the_relaxed_bare_face": "each element's outermost atom lies at a depth of 0.0 Å for O, 0.1 Å for Nb and 6.1 Å for Ba", "note": "The lattice lengths are the unstrained crystal's, and the bare levels the strained film's.", "bare_work_function_eV": 3.29}, "fit": "2 cells of BaNb₄O₆(001) on 5 of Rh(100), with [1-10] along [01-3], in 36.0 Å² and 79 atoms; the film is strained by +1.5% and +1.5% in the plane and −0.9% along its normal", "values": {"work_of_separation_J_per_m2": 2.23, "shortest_distance_across_A": 2.26, "contact_potential_eV": -1.87}, "standard_errors": {}, "definitions": {"work_of_separation_J_per_m2": "The energy to part the interface into two relaxed slabs, with the film still strained.", "shortest_distance_across_A": "The shortest distance between an atom of the substrate and one of the film.", "contact_potential_eV": "The film's work function less the substrate's, on the bare faces that join."}, "search": ["the learned potential PET-MAD, with D3's dispersion, relaxed 32 placings of 2 pairs of endings, and has a work of separation of 2.10 J/m² for this one", "BaNb₄O₆ ends, before relaxing and in one cell of its face, in NbO₂, Nb₂O at 2.1 Å"], "other_endings": ["in the same DFT with BaNb₄O₆ ending in BaO, NbO₂ at 2.0 Å, which ranks 0.84 J/m² behind: contact potential −3.92 eV and work of separation 1.40 J/m², with a bare work function of 1.25 eV for BaNb₄O₆ and O–Rh nearest across (its joined cell's furthest atom, of Rh, moved 0.12 Å)"], "bonding": "shortest distance across 2.26 Å (Nb–Rh, the film's atom first); contacts within 1.17 times their covalent radii and 0.7 Å of both atoms' shortest: Nb–Rh 13.9 per nm² at 2.26–2.74 Å", "structure": {"cell_A": [[2.683, 5.366, 0.0], [-5.366, 2.683, 0.0], [0.0, 0.0, 40.96]], "symbols": "Rh Rh Rh Rh Rh Rh Rh Rh Rh Rh Rh Rh Rh Rh Rh Rh Rh Rh Rh Rh Rh Rh Rh Rh Rh Rh Rh Rh Rh Rh Rh Rh Rh Rh Rh Ba O O O Nb Nb Nb O Nb O O Ba O O O Nb Nb Nb O Nb O O Ba O O O Nb Nb Nb O Nb O O Ba O O O Nb Nb Nb O Nb O O", "substrate_atoms": 35, "positions_from_the_learned_potential_A": [[0.01, 5.36, 6.6], [-1.34, 4.02, 8.41], [-2.68, 2.68, 10.3], [-1.34, 4.02, 12.19], [-2.68, 2.68, 14.11], [-1.29, 4.05, 15.96], [-2.69, 2.68, 17.65], [-2.68, 2.68, 6.6], [-1.34, 6.71, 8.41], [-2.68, 5.37, 10.3], [-1.34, 6.71, 12.19], [-2.68, 5.36, 14.08], [-1.4, 6.69, 15.96], [-2.67, 5.35, 17.89], [-2.68, 5.36, 6.6], [-4.02, 4.02, 8.41], [-5.37, 2.68, 10.3], [-4.02, 4.02, 12.19], [-5.36, 2.68, 14.08], [-4.05, 4.08, 15.96], [-5.36, 2.69, 17.88], [-2.68, 8.05, 6.6], [1.34, 4.02, 8.41], [0.0, 2.68, 10.3], [1.34, 4.02, 12.19], [-0.01, 2.68, 14.08], [1.34, 4.02, 16.0], [-0.01, 2.67, 17.89], [0.01, 2.68, 6.6], [-1.34, 1.34, 8.41], [0.0, 5.37, 10.3], [-1.34, 1.34, 12.19], [-0.0, 5.37, 14.08], [-1.32, 1.28, 15.96], [-0.01, 5.38, 17.89], [-1.33, 5.37, 34.23], [1.34, 4.02, 34.36], [0.68, 6.04, 32.45], [-0.66, 3.35, 32.45], [1.35, 4.02, 32.35], [0.68, 6.03, 30.33], [-0.66, 3.35, 30.33], [-1.34, 5.36, 30.35], [1.35, 4.02, 28.34], [0.68, 6.03, 28.23], [-0.66, 3.35, 28.23], [-1.33, 5.36, 26.27], [1.35, 4.02, 26.28], [0.68, 6.02, 24.33], [-0.65, 3.35, 24.33], [1.35, 4.02, 24.22], [0.65, 6.1, 22.22], [-0.72, 3.32, 22.22], [-1.33, 5.36, 22.23], [1.35, 4.03, 19.78], [0.62, 6.0, 20.17], [-0.63, 3.28, 20.17], [0.01, 1.34, 34.23], [-2.69, 2.68, 34.36], [-3.34, 4.69, 32.45], [-2.01, 7.38, 32.45], [-2.67, 2.68, 32.35], [-3.34, 4.69, 30.33], [-2.0, 7.38, 30.33], [0.01, 1.34, 30.35], [-2.67, 2.68, 28.34], [-3.34, 4.69, 28.23], [-2.0, 7.37, 28.23], [0.01, 1.34, 26.27], [-2.67, 2.68, 26.28], [-3.34, 4.7, 24.33], [-2.01, 7.38, 24.33], [-2.67, 2.68, 24.2], [-3.31, 4.63, 22.21], [-1.93, 7.41, 22.22], [0.01, 1.34, 22.23], [-2.67, 2.68, 20.09], [-3.28, 4.72, 20.17], [-2.04, 7.43, 20.17]], "relaxed_positions_A": [[0.01, 5.36, 6.6], [-1.34, 4.02, 8.41], [-2.68, 2.68, 10.3], [-1.34, 4.02, 12.19], [-2.68, 2.68, 14.12], [-1.31, 4.04, 15.97], [-2.68, 2.68, 17.76], [-2.68, 2.68, 6.6], [-1.34, 6.71, 8.41], [-2.68, 5.37, 10.3], [-1.34, 6.71, 12.19], [-2.69, 5.36, 14.08], [-1.37, 6.69, 15.97], [-2.71, 5.41, 17.86], [-2.68, 5.36, 6.6], [-4.02, 4.02, 8.41], [-5.37, 2.68, 10.3], [-4.02, 4.02, 12.19], [-5.36, 2.68, 14.09], [-4.04, 4.05, 15.97], [-5.41, 2.66, 17.86], [-2.68, 8.05, 6.6], [1.34, 4.02, 8.41], [0.0, 2.68, 10.3], [1.34, 4.02, 12.19], [-0.01, 2.69, 14.08], [1.34, 4.02, 15.98], [0.04, 2.71, 17.86], [0.01, 2.68, 6.6], [-1.34, 1.34, 8.41], [0.0, 5.37, 10.3], [-1.34, 1.34, 12.19], [0.0, 5.37, 14.08], [-1.33, 1.31, 15.97], [0.03, 5.33, 17.86], [-1.33, 5.37, 34.43], [1.34, 4.03, 34.56], [0.68, 6.04, 32.65], [-0.67, 3.36, 32.65], [1.35, 4.03, 32.54], [0.68, 6.04, 30.52], [-0.66, 3.36, 30.52], [-1.34, 5.37, 30.55], [1.35, 4.03, 28.53], [0.68, 6.04, 28.43], [-0.66, 3.35, 28.43], [-1.33, 5.37, 26.47], [1.35, 4.03, 26.47], [0.67, 6.04, 24.53], [-0.66, 3.35, 24.53], [1.35, 4.02, 24.4], [0.68, 6.01, 22.41], [-0.64, 3.36, 22.41], [-1.33, 5.37, 22.39], [1.35, 4.03, 19.88], [0.65, 6.07, 20.41], [-0.69, 3.33, 20.4], [0.01, 1.35, 34.43], [-2.69, 2.68, 34.56], [-3.35, 4.7, 32.65], [-2.01, 7.38, 32.65], [-2.68, 2.69, 32.54], [-3.35, 4.69, 30.52], [-2.0, 7.38, 30.52], [0.0, 1.34, 30.55], [-2.68, 2.68, 28.53], [-3.35, 4.7, 28.43], [-2.01, 7.38, 28.43], [0.01, 1.34, 26.47], [-2.68, 2.68, 26.47], [-3.34, 4.7, 24.53], [-2.01, 7.38, 24.53], [-2.68, 2.68, 24.38], [-3.35, 4.72, 22.41], [-2.03, 7.37, 22.41], [0.01, 1.34, 22.39], [-2.68, 2.68, 20.02], [-3.32, 4.67, 20.41], [-1.98, 7.4, 20.41]], "largest_force_eV_per_A": 0.067}, "run_times": ["structure search with the learned potential PET-MAD and D3 (79 atoms): 133 s on 16 vCPUs (AMD EPYC).", "r²SCAN+rVV10 relaxation of a slab in our DFT code, 5 runs (35 to 79 atoms): 54 to 1,422 s each on 16 vCPUs (AMD EPYC, Intel Xeon).", "r²SCAN+rVV10 single point of a slab in our DFT code, 5 runs (35 to 79 atoms): 34 to 340 s each on 16 vCPUs (AMD EPYC, Intel Xeon)."]}